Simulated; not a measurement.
{"formula": "C15H16N2O4", "space_group": "P-1", "property": "Bader charges", "method": {"name": "r²SCAN+rVV10, with Bader's analysis of the density", "program": "our DFT code", "known_error": "In our tests on over 100 crystals, our DFT code's and VASP's mean charges of an element differed by 0.01 e in the median, and by about 0.3 e at most, in perchlorates, where our DFT code's match a calculation with all the electrons."}, "notes": ["Sites are numbered by element in the order of the structure's list, and are given only where an element's atoms differ by 0.05 e or more.", "A Bader charge is not an oxidation state: in a salt it's usually smaller, and in an alloy it also counts how the atoms share the space.", "Our own script averages the atoms' charges, and gives any maximum of the density on a bond between two like atoms of a non-metal or metalloid to those atoms.", "The remaining notes are on the crystal's structure and ground state.", "In a crystal of molecules, the gap in r²SCAN+rVV10 was typically 35 to 45% narrower than by G₀W₀ in our tests."], "structure": {"cell": {"a": 5.237, "b": 10.982, "c": 11.508, "alpha": 79.2, "beta": 81.87, "gamma": 80.09}, "sites": [["C", "2i", 0.023, 0.4695, 0.1792], ["C", "2i", 0.0564, 0.4183, 0.307], ["C", "2i", 0.0804, 0.7162, 0.5147], ["C", "2i", 0.0906, 0.0736, 0.1869], ["C", "2i", 0.1093, 0.6644, 0.6321], ["C", "2i", 0.1051, 0.011, 0.303], ["C", "2i", 0.2455, 0.4471, 0.3669], ["C", "2i", 0.2346, 0.2284, 0.011], ["C", "2i", 0.2615, 0.3903, 0.4844], ["C", "2i", 0.2564, 0.1609, 0.136], ["C", "2i", 0.2872, 0.0343, 0.37], ["C", "2i", 0.3762, 0.2292, 0.794], ["C", "2i", 0.424, 0.1635, 0.9188], ["C", "2i", 0.4406, 0.1827, 0.2034], ["C", "2i", 0.4557, 0.1197, 0.3194], ["H", "2i", 0.0282, 0.0551, 0.6591], ["H", "2i", 0.0519, 0.9444, 0.8652], ["H", "2i", 0.0359, 0.2337, 0.9901], ["H", "2i", 0.127, 0.2607, 0.677], ["H", "2i", 0.2084, 0.7793, 0.463], ["H", "2i", 0.2099, 0.5422, 0.0225], ["H", "2i", 0.217, 0.812, 0.1363], ["H", "2i", 0.2563, 0.6878, 0.6778], ["H", "2i", 0.2792, 0.3237, 0.0013], ["H", "2i", 0.2962, 0.9874, 0.4614], ["H", "2i", 0.3744, 0.5142, 0.3252], ["H", "2i", 0.3963, 0.5127, 0.1426], ["H", "2i", 0.405, 0.4081, 0.536], ["H", "2i", 0.3849, 0.0667, 0.9264], ["H", "2i", 0.4001, 0.8628, 0.6293], ["H", "2i", 0.4275, 0.7505, 0.8358], ["O", "2i", 0.1437, 0.2231, 0.7668], ["O", "2i", 0.184, 0.5356, 0.8598], ["O", "2i", 0.318, 0.836, 0.0603], ["O", "2i", 0.4587, 0.7182, 0.2733], ["N", "2i", 0.1026, 0.3104, 0.5425], ["N", "2i", 0.223, 0.5167, 0.1117]], "relaxed_in": "r²SCAN+rVV10", "starting_structure": "a measured one from the Crystallography Open Database"}, "values": {"mean_charges_e": {"C": 0.31, "H": 0.19, "O": -1.24, "N": -1.32}, "charges_of_unlike_sites_e": {"C1": 1.56, "C2": -0.03, "C3": 0.55, "C4": -0.04, "C5": -0.01, "C6": -0.05, "C7": -0.03, "C8": 0.01, "C9": 0.54, "C10": -0.02, "C11": -0.06, "C12": 1.67, "C13": 0.56, "C14": -0.05, "C15": -0.04, "H1": 0.05, "H2": 0.07, "H3": 0.06, "H4": 0.63, "H5": 0.1, "H6": 0.5, "H7": 0.61, "H8": 0.1, "H9": 0.03, "H10": 0.03, "H11": 0.11, "H12": 0.48, "H13": 0.09, "H14": 0.06, "H15": 0.02, "H16": 0.05, "O1": -1.25, "O2": -1.26, "O3": -1.18, "O4": -1.26}, "mean_basin_volumes_Å3": {"C": 9.2, "H": 5.1, "O": 16.8, "N": 15.3}}, "ground_state": {"method": "r²SCAN+rVV10", "program": "our DFT code", "energy_above_hull_meV_per_atom": 169, "magnetic_order": "none"}, "notes_on_the_results": {"notes": ["The remaining notes are on the crystal's structure and ground state.", "Its volume ends 6% smaller than in the measured structure from which it began. The calculation leaves out thermal and zero-point expansion."]}, "run_times": {"this_property": ["Our DFT code, r²SCAN+rVV10 single point with Bader charges (74 atoms, 72 k-points): 27 s on 16 vCPUs (AMD EPYC)."]}}